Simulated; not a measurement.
{"series": "Ions by the loss of OMe from Sn(OMe)X, in the gas", "what_changes": "the ligand X", "about": "These values are gathered from the members' own records, and the series may have further members that aren't given here. A pair of members is compared in the methods that have both. The methods disagree on it if two put it in opposite orders, each by more than any stated margin, and it's otherwise too close to tell if one is within that margin. Signs are counted likewise. A percentage is null where the mean size is within the margin. Agreement between methods doesn't show that they're right.", "quantities": [{"quantity": "the threshold at 0 K of dissociative attachment, with the electron on what is lost, in eV", "methods_and_checks": ["A threshold is the least energy that an electron has to bring for the parts at rest, with no barrier or resonance calculated, and a negative one means that the step gives out energy. Single points in PySCF, in a triple-zeta basis with diffuse functions (quadruple zeta for CCSD(T)), on ωB97X-D3(BJ) structures, with a shared spin–orbit shift and, unless the value is vertical, zero-point energy. A member may never have been made. Each ion has the lowest form that any start reached. Other isomers weren't searched for, and may lie lower. Thresholds of attachment aren't checked against measurements."], "members": [{"member": "e⁻ + SnH(OMe) → SnH + OCH3⁻ (X = H)", "ωB97M-V": 1.75, "PBE0-D3(BJ)": 1.73, "r²SCAN-D4": 1.74, "B2GP-PLYP-D3(BJ)": 1.82, "CCSD(T)": 1.8}, {"member": "e⁻ + SnMe(OMe) → SnMe + OCH3⁻ (X = Me)", "ωB97M-V": 1.85, "PBE0-D3(BJ)": 1.81, "r²SCAN-D4": 1.84, "B2GP-PLYP-D3(BJ)": 1.92, "CCSD(T)": 1.91}, {"member": "e⁻ + SnCl(OMe) → SnCl + OCH3⁻ (X = Cl)", "ωB97M-V": 1.92, "PBE0-D3(BJ)": 1.89, "r²SCAN-D4": 1.92, "B2GP-PLYP-D3(BJ)": 2.0, "CCSD(T)": 1.99}, {"member": "e⁻ + Sn(OMe)2 → Sn(OMe) + OCH3⁻ (X = OMe, methoxo)", "ωB97M-V": 2.01, "PBE0-D3(BJ)": 1.96, "r²SCAN-D4": 1.98, "B2GP-PLYP-D3(BJ)": 2.07, "CCSD(T)": 2.07}], "agreement": {"margin": 0.05, "all methods": {"on_each_member's_sign": {"agree": 4, "disagree": 0}, "on_each_pair's_order": {"agree": 6, "disagree": 0}}, "PBE0-D3(BJ) against ωB97M-V": {"on_each_member's_sign": {"agree": 4, "disagree": 0}, "on_each_pair's_order": {"agree": 6, "disagree": 0}, "mean_difference": -0.035, "mean_absolute_difference_as_percent_of_the_mean_size": 1.9, "mean_absolute_difference_in_changes_between_members_as_percent_of_their_mean_size": 11.8}, "r²SCAN-D4 against ωB97M-V": {"on_each_member's_sign": {"agree": 4, "disagree": 0}, "on_each_pair's_order": {"agree": 6, "disagree": 0}, "mean_difference": -0.0125, "mean_absolute_difference_as_percent_of_the_mean_size": 0.7, "mean_absolute_difference_in_changes_between_members_as_percent_of_their_mean_size": 10.6}, "B2GP-PLYP-D3(BJ) against ωB97M-V": {"on_each_member's_sign": {"agree": 4, "disagree": 0}, "on_each_pair's_order": {"agree": 6, "disagree": 0}, "mean_difference": 0.07, "mean_absolute_difference_as_percent_of_the_mean_size": 3.7, "mean_absolute_difference_in_changes_between_members_as_percent_of_their_mean_size": 7.1}, "CCSD(T) against ωB97M-V": {"on_each_member's_sign": {"agree": 4, "disagree": 0}, "on_each_pair's_order": {"agree": 6, "disagree": 0}, "mean_difference": 0.06, "mean_absolute_difference_as_percent_of_the_mean_size": 3.2, "mean_absolute_difference_in_changes_between_members_as_percent_of_their_mean_size": 7.1}}}, {"quantity": "the threshold at 0 K of dissociative ionisation, in eV", "methods_and_checks": ["A threshold is the least energy that an electron has to bring for the parts at rest, with no barrier or resonance calculated, and a negative one means that the step gives out energy. Single points in PySCF, in a triple-zeta basis with diffuse functions (quadruple zeta for CCSD(T)), on ωB97X-D3(BJ) structures, with a shared spin–orbit shift and, unless the value is vertical, zero-point energy. A member may never have been made. Each ion has the lowest form that any start reached. Other isomers weren't searched for, and may lie lower. The check that follows covers only the members that are marked as within it. On 16 measured thresholds of dissociative ionisation (of halomethanes, three hydrides and three carbonyls), ωB97M-V is off by a mean of 0.25 eV (2.1%), which passes the limit of 3% that was set beforehand, as do its trends."], "members": [{"member": "e⁻ + SnH(OMe) → SnH⁺ + OCH3 + 2 e⁻ (X = H)", "ωB97M-V": 10.48, "PBE0-D3(BJ)": 10.46, "r²SCAN-D4": 10.6, "B2GP-PLYP-D3(BJ)": 10.59, "CCSD(T)": 10.64}, {"member": "e⁻ + SnMe(OMe) → SnMe⁺ + OCH3 + 2 e⁻ (X = Me)", "ωB97M-V": 10.04, "PBE0-D3(BJ)": 9.97, "r²SCAN-D4": 10.1, "B2GP-PLYP-D3(BJ)": 10.14, "CCSD(T)": 10.23}, {"member": "e⁻ + SnCl(OMe) → SnCl⁺ + OCH3 + 2 e⁻ (X = Cl)", "ωB97M-V": 10.54, "PBE0-D3(BJ)": 10.46, "r²SCAN-D4": 10.54, "B2GP-PLYP-D3(BJ)": 10.63, "CCSD(T)": 10.69}, {"member": "e⁻ + Sn(OMe)2 → Sn(OMe)⁺ + OCH3 + 2 e⁻ (X = OMe, methoxo)", "ωB97M-V": 9.88, "PBE0-D3(BJ)": 9.79, "r²SCAN-D4": 9.84, "B2GP-PLYP-D3(BJ)": 9.91, "CCSD(T)": 10.03}], "agreement": {"margin": 0.05, "all methods": {"on_each_member's_sign": {"agree": 4, "disagree": 0}, "on_each_pair's_order": {"agree": 5, "disagree": 1}}, "PBE0-D3(BJ) against ωB97M-V": {"on_each_member's_sign": {"agree": 4, "disagree": 0}, "on_each_pair's_order": {"agree": 5, "disagree": 0, "too_close_to_tell": 1}, "mean_difference": -0.065, "mean_absolute_difference_as_percent_of_the_mean_size": 0.6, "mean_absolute_difference_in_changes_between_members_as_percent_of_their_mean_size": 9.1}, "r²SCAN-D4 against ωB97M-V": {"on_each_member's_sign": {"agree": 4, "disagree": 0}, "on_each_pair's_order": {"agree": 5, "disagree": 1}, "mean_difference": 0.035, "mean_absolute_difference_as_percent_of_the_mean_size": 0.5, "mean_absolute_difference_in_changes_between_members_as_percent_of_their_mean_size": 22.3}, "B2GP-PLYP-D3(BJ) against ωB97M-V": {"on_each_member's_sign": {"agree": 4, "disagree": 0}, "on_each_pair's_order": {"agree": 5, "disagree": 0, "too_close_to_tell": 1}, "mean_difference": 0.0825, "mean_absolute_difference_as_percent_of_the_mean_size": 0.8, "mean_absolute_difference_in_changes_between_members_as_percent_of_their_mean_size": 10.3}, "CCSD(T) against ωB97M-V": {"on_each_member's_sign": {"agree": 4, "disagree": 0}, "on_each_pair's_order": {"agree": 5, "disagree": 0, "too_close_to_tell": 1}, "mean_difference": 0.163, "mean_absolute_difference_as_percent_of_the_mean_size": 1.6, "mean_absolute_difference_in_changes_between_members_as_percent_of_their_mean_size": 5.4}}}, {"quantity": "the threshold at 0 K of dissociative attachment, with the electron on what remains, in eV", "methods_and_checks": ["A threshold is the least energy that an electron has to bring for the parts at rest, with no barrier or resonance calculated, and a negative one means that the step gives out energy. Single points in PySCF, in a triple-zeta basis with diffuse functions (quadruple zeta for CCSD(T)), on ωB97X-D3(BJ) structures, with a shared spin–orbit shift and, unless the value is vertical, zero-point energy. A member may never have been made. Each ion has the lowest form that any start reached. Other isomers weren't searched for, and may lie lower. Thresholds of attachment aren't checked against measurements."], "members": [{"member": "e⁻ + SnH(OMe) → SnH⁻ + OCH3 (X = H)", "ωB97M-V": 2.13, "PBE0-D3(BJ)": 1.89, "r²SCAN-D4": 1.81, "B2GP-PLYP-D3(BJ)": 2.24, "CCSD(T)": 2.17}, {"member": "e⁻ + SnMe(OMe) → SnMe⁻ + OCH3 (X = Me)", "ωB97M-V": 2.49, "PBE0-D3(BJ)": 2.25, "r²SCAN-D4": 2.19, "B2GP-PLYP-D3(BJ)": 2.58, "CCSD(T)": 2.53}, {"member": "e⁻ + SnCl(OMe) → SnCl⁻ + OCH3 (X = Cl)", "ωB97M-V": 2.08, "PBE0-D3(BJ)": 1.89, "r²SCAN-D4": 1.86, "B2GP-PLYP-D3(BJ)": 2.2, "CCSD(T)": 2.17}, {"member": "e⁻ + Sn(OMe)2 → Sn(OMe)⁻ + OCH3 (X = OMe, methoxo)", "ωB97M-V": 2.58, "PBE0-D3(BJ)": 2.34, "r²SCAN-D4": 2.3, "B2GP-PLYP-D3(BJ)": 2.7, "CCSD(T)": 2.66}], "agreement": {"margin": 0.05, "all methods": {"on_each_member's_sign": {"agree": 4, "disagree": 0}, "on_each_pair's_order": {"agree": 5, "disagree": 0, "too_close_to_tell": 1}}, "PBE0-D3(BJ) against ωB97M-V": {"on_each_member's_sign": {"agree": 4, "disagree": 0}, "on_each_pair's_order": {"agree": 5, "disagree": 0, "too_close_to_tell": 1}, "mean_difference": -0.228, "mean_absolute_difference_as_percent_of_the_mean_size": 9.8, "mean_absolute_difference_in_changes_between_members_as_percent_of_their_mean_size": 8.1}, "r²SCAN-D4 against ωB97M-V": {"on_each_member's_sign": {"agree": 4, "disagree": 0}, "on_each_pair's_order": {"agree": 5, "disagree": 0, "too_close_to_tell": 1}, "mean_difference": -0.28, "mean_absolute_difference_as_percent_of_the_mean_size": 12.1, "mean_absolute_difference_in_changes_between_members_as_percent_of_their_mean_size": 17.2}, "B2GP-PLYP-D3(BJ) against ωB97M-V": {"on_each_member's_sign": {"agree": 4, "disagree": 0}, "on_each_pair's_order": {"agree": 5, "disagree": 0, "too_close_to_tell": 1}, "mean_difference": 0.11, "mean_absolute_difference_as_percent_of_the_mean_size": 4.7, "mean_absolute_difference_in_changes_between_members_as_percent_of_their_mean_size": 5.4}, "CCSD(T) against ωB97M-V": {"on_each_member's_sign": {"agree": 4, "disagree": 0}, "on_each_pair's_order": {"agree": 5, "disagree": 0, "too_close_to_tell": 1}, "mean_difference": 0.0625, "mean_absolute_difference_as_percent_of_the_mean_size": 2.7, "mean_absolute_difference_in_changes_between_members_as_percent_of_their_mean_size": 10.2}}}]}